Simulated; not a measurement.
{"formula": "Mo2Se3S", "space_group": "P3m1", "property": "point defect", "of": {"defect": "Se on S's site"}, "method": {"name": "r²SCAN+rVV10 supercell at one k-point, searched from several starting structures in PBEsol, corrected for its size, and set against HSE06's band edges", "program": "VASP 6.6.1, with our DFT code for the band edges and the permittivity, and pydefect 0.10.1 for the correction", "known_error": "This sort of defect wasn't checked systematically, but donors' levels deeper than 0.1 eV were 0.4 eV from measured ones on average, and anion vacancies' 0.6 eV; formation energies were 0.5 eV off for Schottky and Frenkel pairs, nearly all in halides, and a like calculation of neutral oxygen vacancies was 0.8 eV off."}, "notes": ["Charges from +2 to −2 were calculated, in a supercell of 54 atoms whose images lie 9.8 Å apart. There, at one mean-value k-point, away from Γ, VASP relaxed eleven defect structures with PBEsol, and then, with r²SCAN+rVV10, the best at each charge that the defect held. A relaxation stops, often at its first step in the second functional, once it is predicted to gain under 4 meV more in the first or 8 meV in the second, and that gain is counted. One that runs out of steps may have up to 50 meV left. The size correction (after Kumagai and Oba) uses a static permittivity of 6.6 to 16.1 by axis.", "An electron that might trap itself beside it wasn't sought. Only the nearest neighbours are listed, so longer bonds may be left out."], "caution": "The crystal's structure or ground state is in some doubt; see the notes after the results.", "values": {"host_band_gap_eV": 1.22, "stable_charges": [0], "transition_levels": [], "formation_energy_with_fermi_level_at_valence_band_top_eV": {"0": -0.07}, "formation_energy_with_fermi_level_in_mid_gap_eV": -0.07, "growth_for_these_energies": {"favours_the_defect": "most", "chemical_potentials_from_elements_at_0_K_eV": {"Se": 0.0, "S": -0.36}, "in_equilibrium_with": ["the phases into which the crystal would decompose, in its place", "solid MoSe₂ from the Materials Project"]}}, "structure": {"cell": {"a": 3.271, "c": 12.923}, "sites": [["Mo", "1a", 0, 0, 0], ["Mo", "1b", "1/3", "2/3", 0.4902], ["Se", "1a", 0, 0, 0.361], ["Se", "1a", 0, 0, 0.6193], ["Se", "1b", "1/3", "2/3", 0.8699], ["S", "1b", "1/3", "2/3", 0.117]], "relaxed_in": "r²SCAN+rVV10", "starting_structure": "a calculated one from the Open Quantum Materials Database"}, "ground_state": {"method": "r²SCAN+rVV10", "program": "our DFT code", "energy_above_hull_meV_per_atom": 7, "magnetic_order": "none"}, "notes_on_the_results": {"notes": ["Aligned by the mean electrostatic potential, HSE06's valence-band top lies 0.23 eV below r²SCAN+rVV10's, and its conduction-band bottom 0.12 eV above r²SCAN+rVV10's, whose gap is 0.86 eV with the supercell's settings. Unless it is said below, a deep level stays put while those edges move, so its depth changes by that edge's shift.", "The defect is neutral at every Fermi level, with no level in the gap.", "At a charge of 0, it has 3 Mo at 2.54 Å, where S had 3 Mo at 2.42 Å.", "These energies put the crystal 7 meV per atom above its competing phases of other formulas, which is within the functional's error, so it is taken as level with them, which narrows the chemical potentials' range or fixes them.", "When neutral it costs about nothing, so it mixes freely with the host.", "The remaining notes are on the crystal's structure and ground state.", "At its size, the gap in r²SCAN+rVV10 is typically 20 to 40% too narrow, by our tests, and can be under half the real one."]}, "run_times": {"this_property": ["Our DFT code, r²SCAN single point, 2 runs (6 atoms): 4 s (98 k-points) and 7 s (432 k-points) on 4 vCPUs (AMD EPYC).", "Our DFT code, r²SCAN single point with band energies, 3 runs (6 atoms, 225 k-points): from 5 s (bands at 12 k-points) to 13 s (bands at 123 k-points) on 4 vCPUs (AMD EPYC), summing to 27 s.", "Our DFT code, HSE06 single point with band energies (6 atoms, 144 k-points, bands at 2 k-points): 42 s on 16 vCPUs (AMD EPYC).", "Our DFT code, HSE06 single point (6 atoms, 144 k-points): 31 s on 16 vCPUs (AMD EPYC).", "Our DFT code, r²SCAN DFPT Γ-point phonons, permittivity and Born charges with their ground state (6 atoms, 225 k-points, 225-point k-mesh for the density and further k-points of its own for the field's response): 28 s on 16 vCPUs (AMD EPYC).", "pydefect, finite-size charge corrections, 10 runs: 2 to 3 s each on 4 vCPUs (AMD EPYC), summing to 22 s.", "Its runs, timed or not, include those on the perfect crystal, and any on an element, but not those behind its hull of competing phases."]}}